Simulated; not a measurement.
{"formula": "PtHg2", "space_group": "P4/mmm", "property": "relaxed structure and ground state", "method": {"name": "r²SCAN+rVV10", "program": "dft", "spin_orbit_shift_from": {"band gap": "r²SCAN+rVV10+SOC", "formation energy": "r²SCAN+rVV10+SOC"}, "in_general": "The crystal is relaxed with density functional theory in a plane-wave PAW code, using r²SCAN+rVV10, with spin. That is r²SCAN, a meta-GGA functional, with the nonlocal rVV10 term for dispersion forces. DFT starts from a learned potential's guess (PET-MAD or PET-OMat) where that lies near the starting structure, and from the starting structure too where the guess goes far. A few collinear magnetic orders are tried wherever a moment survives, and the relaxation keeps the starting symmetry unless such an order lowers it. All this is at 0 K, for perfectly ordered crystals, without zero-point energy, spin–orbit coupling or a Hubbard U."}, "structure": {"cell": {"a": 4.725, "c": 2.946}, "sites": [["Pt", "1a", 0, 0, 0], ["Hg", "2e", 0, 0.5, 0.5]], "relaxed_in": "r²SCAN+rVV10", "starting_structure": "a measured one from the Crystallography Open Database", "before_relaxation": {"space_group": "P4/mmm", "cell": {"a": 4.687, "c": 2.913}, "sites": [["Pt", "1a", 0, 0, 0], ["Hg", "2e", 0, 0.5, 0.5]]}}, "values": {"volume_Å3_per_atom": 21.92, "density_g_per_cm3": 15.06, "formation_energy_eV_per_atom": -0.096, "cohesive_energy_eV_per_atom": 2.63, "band_gap_eV": 0.0, "formation_energy_with_spin_orbit_eV_per_atom": -0.107, "band_gap_with_spin_orbit_eV": 0.0, "magnetic_order": "none"}, "measured": ["Measured at an unlisted temperature: a = 4.687 Å and c = 2.913 Å (Monatshefte für Chemie 84, 211, 1953; COD 1523216). The relaxed volume is 2.8% larger."], "notes_on_the_results": {"notes": ["Relaxed PtHg₂: space group P4/mmm, 3 atoms in the primitive cell, 21.92 Å³ per atom, 15.06 g/cm³", "Neighbours: Pt has 8 Hg at 2.78 Å and 2 Pt at 2.95 Å. Hg has 4 Pt at 2.78 Å and 6 Hg (2 at 2.95 and 4 at 3.34 Å).", "Formation energy: −0.096 eV per atom, from fcc Pt (space group Fm-3m) and solid Hg (space group R-3m).", "Magnetism: no moments. No lower state came from starting with parallel spins.", "Band gap (r²SCAN+rVV10): none, so it is a metal. The density of states at the Fermi level, averaged over about 0.1 eV, is 0.30 per eV per atom.", "In r²SCAN+rVV10 it is a metal with spin–orbit coupling and without it. The coupling raises the density of states at the Fermi level by 0.01 per eV per atom, to 0.31.", "In r²SCAN+rVV10 the coupling lowers the formation energy by 0.011 eV per atom, to −0.107."]}, "run_times": {"this_calculation": ["r²SCAN+rVV10 single point, 4 runs (3 atoms): from 7 s (128 k-points, spin-polarised) to 11 s (504 k-points, spin-polarised, light settings) on 4 vCPUs, summing to 37 s.", "r²SCAN+rVV10 relaxation (3 atoms, 576 k-points, 5 steps): 20 s on 4 vCPUs (AMD EPYC).", "r²SCAN+rVV10 relaxation (3 atoms, 3,168 k-points, 6 steps): 23 s on 16 vCPUs (AMD EPYC).", "r²SCAN+rVV10 single point with band energies (3 atoms, 648 k-points, bands at 301 k-points): 18 s on 4 vCPUs (Intel Xeon).", "r²SCAN+rVV10 single point with density of states (3 atoms, 2,662 k-points): 25 s on 4 vCPUs (Intel Xeon).", "r²SCAN+rVV10+SOC single point with density of states (3 atoms, 2,662 k-points): 38 s on 16 vCPUs (Intel Xeon).", "Together these used 23 vCPU-minutes."]}}